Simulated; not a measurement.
{"formula": "MnPtGa", "space_group": "P6_3/mmc", "property": "relaxed structure and ground state", "method": {"name": "PBE0", "program": "dft", "in_general": "The crystal is relaxed with density functional theory in a plane-wave PAW code, using PBE0, a hybrid functional with a quarter of exact exchange, with spin. DFT starts from a learned potential's guess (PET-MAD or PET-OMat) where that lies near the starting structure, and from the starting structure too where the guess goes far. A few collinear magnetic orders are tried wherever a moment survives, and the relaxation keeps the starting symmetry unless such an order lowers it. All this is at 0 K, for perfectly ordered crystals, without zero-point energy, spin–orbit coupling, a Hubbard U or long-range dispersion forces. Here r²SCAN relaxes each crystal first and searches its magnetic orders. PBE0 then relaxes it again on a coarser k-mesh, and its energy is corrected to the usual mesh by the change that r²SCAN shows between the two. In HSE06, where we tested it, that leaves an error of about 2 meV per atom in an insulator, and up to 20 in a metal. Where both functionals give a crystal no moments and a gap of over 0.15 eV, and r²SCAN shows that the coarser mesh displaces its structure, that is corrected in the same way.", "caveats": ["In a magnetic alloy or element, PBE0 has several states of the d orbitals, and one of lower symmetry may lie below this one. In our tests in HSE06 one did in four of eight such metals, by 0.04 to 0.21 eV per atom. Opposed spins can themselves lower the symmetry and reach such a state, so the difference between the two orders may be off by as much."]}, "notes": ["In a magnetic alloy or element, PBE0 has several states of the d orbitals, and one of lower symmetry may lie below this one. In our tests in HSE06 one did in four of eight such metals, by 0.04 to 0.21 eV per atom. Opposed spins can themselves lower the symmetry and reach such a state, so the difference between the two orders may be off by as much.", "PBE0 began from r²SCAN's result, and ran on a coarser k-mesh. Its energy is corrected to the usual mesh by the change that r²SCAN shows between the two, which in a metal leaves it uncertain by 5 to 20 meV per atom."], "values": {"volume_Å3_per_atom": 15.49, "density_g_per_cm3": 11.42, "formation_energy_eV_per_atom": -0.766, "band_gap_eV": 0.0, "magnetic_order": "ferromagnetic", "net_spin_moment_μB_per_formula_unit": 4.37, "largest_atomic_spin_moment_μB": 4.32}, "structure": {"cell": {"a": 4.366, "c": 5.632}, "sites": [["Mn", "2a", 0, 0, 0], ["Pt", "2c", "1/3", "2/3", 0.25], ["Ga", "2d", "1/3", "2/3", 0.75]], "relaxed_in": "PBE0", "starting_structure": "a measured one from the Crystallography Open Database", "before_relaxation": {"space_group": "P6_3/mmc", "cell": {"a": 4.328, "c": 5.576}, "sites": [["Mn", "2a", 0, 0, 0], ["Pt", "2c", "1/3", "2/3", 0.25], ["Ga", "2d", "1/3", "2/3", 0.75]]}}, "measured": ["Measured at an unlisted temperature: a = 4.328 Å and c = 5.576 Å (Journal of the Less-Common Metals 99, 125, 1984; COD 1523336). The relaxed volume is 2.8% larger."], "notes_on_the_results": {"notes": ["Relaxed MnPtGa: space group P6_3/mmc, 6 atoms in the primitive cell, 15.49 Å³ per atom, 11.42 g/cm³", "Neighbours: Mn has 2 Mn at 2.82 Å, 6 Pt at 2.89 Å and 6 Ga at 2.89 Å. Pt has 5 Ga (3 at 2.52 and 2 at 2.82 Å) and 6 Mn at 2.89 Å. Ga has 5 Pt (3 at 2.52 and 2 at 2.82 Å) and 6 Mn at 2.89 Å. The shortest Pt–Pt distance is 3.78 Å and Ga–Ga 3.78 Å.", "Formation energy: −0.766 eV per atom, from antiferromagnetic δ-Mn (space group Im-3m, not its usual form), fcc Pt (space group Fm-3m, ferromagnetic in the lowest state that our search found in PBE0, unlike the real metal) and α-Ga (space group Cmce).", "Magnetism: undecided, since PBE0 can't rank its best parallel and opposed orders. The results here are for the one that is ferromagnetic, with a net moment of 4.37 μB per formula unit (μ₀M = 1.097 T). The moments within atomic spheres, whose radii are about 0.4 of each atom's shortest bond and so grow with it, are Mn 4.32, Pt 0.13, Ga −0.06 μB. r²SCAN searched the magnetic orders from seven collinear starts, and its best with opposed spins was then relaxed in PBE0 too. In PBE0 that lies 19.5 meV per Mn above parallel spins, give or take 60 on these k-meshes, which is too little to rank them. In r²SCAN itself, the best order with opposed spins lies 8.4 meV per Mn above parallel spins.", "r²SCAN had relaxed the crystal to 15.06 Å³ per atom.", "Band gap (PBE0): none, so it is a metal."]}, "run_times": {"this_calculation": ["r²SCAN single point, 12 runs (spin-polarised): from 5 s (6 atoms, 448 k-points, light settings) to 15 s (6 atoms, 1,296 k-points) on 4 vCPUs (AMD EPYC), summing to 2.1 min.", "r²SCAN single point, 5 runs (spin-polarised): from 10 s (12 atoms, 480 k-points) to 1.9 min (24 atoms, 324 k-points) on 16 vCPUs, summing to 2.9 min.", "r²SCAN relaxation, 5 runs (spin-polarised): from 7 s (6 atoms, 1,296 k-points, 5 steps) to 44 s (24 atoms, 112 k-points, 5 steps) on 16 vCPUs, summing to 1.8 min.", "PBE0 single point, 4 runs (spin-polarised): from 41 s (6 atoms, 48 k-points) to 10 min (24 atoms, 12 k-points) on 16 vCPUs, summing to 18 min.", "PBE0 relaxation, 2 runs (spin-polarised, 5 steps): 1.7 min (6 atoms, 48 k-points) and 12 min (24 atoms, 12 k-points) on 16 vCPUs.", "Together these used 9.8 vCPU-hours."]}}